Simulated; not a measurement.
{"formula": "BaCaGaF7", "space_group": "P2/c", "property": "Seebeck coefficient against doping and temperature", "of": {"carriers": "holes"}, "method": {"name": "Boltzmann equation at a constant relaxation time, on HSE06's bands with spin–orbit coupling, as our own script fitted them to its levels and r²SCAN's", "program": "The DFT code and BoltzTraP2 26.3.1", "known_error": "In our only tests with gaps over 1 eV in r²SCAN, on three oxides and TiCoSb, whose gaps reach 2.2 eV, it fell short of all 14 measured coefficients, typically by a third. Our checks add no k-points between the lines that a note describes, so a value can occasionally be off by several times what they show, above all where many bands cross near an edge, as in a supercell."}, "notes": ["Each mass is that of one parabolic band with as many holes and the same conductivity or Seebeck coefficient.", "While one sign of carrier conducts, the coefficient depends on how the relaxation time changes with energy, and not on its length. The second set of values has scattering in proportion to the density of states, which in doped crystals missed measurements by more, nearly always falling short, and sometimes had the wrong sign.", "Doping only moves the Fermi level in the static crystal's bands, which is crude at 10²¹ per cm³. Phonon drag and polarons are left out, and whether the crystal can be so doped or so heated isn't calculated.", "The remaining notes are on the crystal's structure and ground state.", "The gap of a halide in r²SCAN is typically 25 to 35% too narrow, by our tests."], "caution": "Some of these results are doubtful; see the notes after them.", "structure": {"cell": {"a": 5.4, "b": 5.417, "c": 19.563, "beta": 103.68}, "sites": [["Ba", "4g", 0.1806, 0.2389, 0.4318], ["Ca", "2e", 0, 0.676, 0.25], ["Ca", "2f", 0.5, 0.2061, 0.25], ["Ga", "4g", 0.3203, 0.2268, 0.6193], ["F", "4g", 0.004, 0.2834, 0.942], ["F", "4g", 0.1525, 0.0255, 0.6773], ["F", "4g", 0.2325, 0.3688, 0.309], ["F", "4g", 0.2537, 0.4936, 0.6751], ["F", "4g", 0.3405, 0.0562, 0.064], ["F", "4g", 0.3756, 0.1317, 0.8163], ["F", "4g", 0.4699, 0.4102, 0.5611]], "relaxed_in": "r²SCAN", "starting_structure": "a calculated one from the Materials Project"}, "values": {"net_doping_per_cm3": [1e+18, 1e+19, 1e+20, 1e+21], "seebeck_coefficient_microvolt_per_K": {"300 K": [743, 545, 346, 141], "600 K": [782, 583, 384, 183], "900 K": [840, 641, 443, 251]}, "seebeck_coefficient_with_scattering_by_density_of_states_microvolt_per_K": {"300 K": [726, 527, 328, 126], "600 K": [786, 588, 389, 193], "900 K": [854, 656, 458, 267]}, "seebeck_coefficient_by_axis_microvolt_per_K": {"best conducting": {"300 K": [749, 551, 352, 147], "600 K": [769, 571, 372, 165], "900 K": [805, 607, 408, 209]}, "second": {"300 K": [732, 533, 334, 129], "600 K": [793, 595, 397, 202], "900 K": [869, 670, 473, 284]}, "third": {"300 K": [null, null, null, null], "600 K": [null, null, null, null], "900 K": [null, null, null, null]}}, "conductivity_over_relaxation_time_1e18_per_ohm_m_s": {"300 K": [0.0008, 0.008, 0.079, 0.66], "600 K": [0.00044, 0.0044, 0.043, 0.38], "900 K": [0.00034, 0.0034, 0.034, 0.32]}, "conductivity_over_relaxation_time_by_axis_1e18_per_ohm_m_s": {"best conducting": {"300 K": [0.0015, 0.015, 0.14, 1.2], "600 K": [0.0008, 0.008, 0.079, 0.69], "900 K": [0.00056, 0.0056, 0.055, 0.5]}, "second": {"300 K": [0.0009, 0.0089, 0.088, 0.7], "600 K": [0.00048, 0.0048, 0.047, 0.41], "900 K": [0.00042, 0.0042, 0.041, 0.4]}, "third": {"300 K": [null, null, null, null], "600 K": [null, null, null, null], "900 K": [null, null, null, null]}}, "fermi_level_below_the_valence_band_top_eV": {"300 K": [-0.19, -0.13, -0.07, 0.0], "600 K": [-0.41, -0.29, -0.17, -0.05], "900 K": [-0.64, -0.47, -0.29, -0.1]}, "conductivity_mass_in_electron_masses": {"300 K": [35, 35, 36, 43], "600 K": [64, 64, 65, 74], "900 K": [82, 82, 83, 89]}, "seebeck_mass_in_electron_masses": {"300 K": [6.9, 6.9, 6.8, 5.6], "600 K": [4.7, 4.7, 4.6, 4.1], "900 K": [4.9, 4.9, 4.9, 4.9]}, "highest_power_factor_over_relaxation_time_1e10_W_per_m_K2_s": {"300 K": 1.5, "600 K": 1.3, "900 K": 2.0}, "doping_at_that_power_factor_per_cm3": {"300 K": 5e+20, "600 K": 8e+20, "900 K": 1e+21}, "seebeck_coefficient_at_that_power_factor_microvolt_per_K": {"300 K": 197, "600 K": 204, "900 K": 251}, "gap_of_these_bands_eV": 8.52}, "ground_state": {"method": "r²SCAN", "program": "dft", "energy_above_hull_meV_per_atom": 0, "magnetic_order": "none"}, "notes_on_the_results": {"notes": ["The holes are so heavy that they may hop rather than move in bands, which the calculation assumes.", "The bands are r²SCAN's, corrected by a fit to HSE06's own levels at 34 k-points. Near the edges the fit misses a point that is left out of it by about 2 meV, on average.", "The bands have a gap of 8.52 eV, against a gap of 7.12 eV in r²SCAN with spin–orbit coupling.", "The sums count the calculated bands' states within 1.2 eV of the band edges, with BoltzTraP2's limit on the Fermi function's argument (fd._FD_XMAX) set to 60. For the second set, our script finds the mean squared velocity at each energy in bins of 0.005 meV, on up to eight randomly shifted k-meshes.", "BoltzTraP2 interpolated the bands from 780 k-points that symmetry leaves distinct, and misses further points near the edges by about 1 meV. The crystal's lattice planes lie up to 19.0 Å apart, so each k-point near a band edge was put on a line of 16 across the zone, at right angles to those planes. As a check, the sums were repeated with lines of half as many, and with a Fourier series that is smoother from one line to the next, each time with other random shifts. That changes the given tables of Seebeck coefficients and conductivities by 1% or less, with a coefficient's size taken as at least 86 μV/K and at most 500. Any that it changes by over 5%, or doesn't give, is null, as is an axis's coefficient wherever its conductivity is. So is any mass or power factor that rests on one, or itself changes by over 10%, or whose best doping isn't settled.", "The values without an axis are for grains of all orientations side by side. In so low a symmetry the axes are the conductivity's principal ones, which are found anew at each doping and temperature. It can conduct under 5% as well along the third as it does at best, so the coefficient there is of little use.", "The highest power factor is sought among the dopings of 10¹⁷ to 10²¹ per cm³ that give the coefficient the carriers' own sign, and leave the Fermi level within 0.5 eV of the gap. At 900 K it is still rising at one of those limits."]}, "run_times": {"this_property": ["r²SCAN+SOC single point with band energies, 4 runs (40 atoms, 18 k-points): from 37 s (bands at 4 k-points) to 1.9 min (bands at 49 k-points) on 16 vCPUs, summing to 5.1 min.", "Gaussian-process model of a hybrid's correction to the bands, 3 runs: 1 to 2 s each on 4 vCPUs (AMD EPYC), summing to 5 s.", "HSE06+SOC single point with band energies, 5 runs (40 atoms, 9 k-points, bands at 6 k-points, light settings): 7.6 to 12 min each on 8 vCPUs (Intel Xeon), summing to 51 min.", "r²SCAN+SOC single point with band energies, 14 runs (40 atoms, 18 k-points): from 99 s to 3.0 min (both of those: bands at 49 k-points) on 16 vCPUs (Intel Xeon), summing to 32 min.", "BoltzTraP2, band interpolation and Boltzmann transport, 3 runs (40 atoms, 39 bands): from 43 s (396 irreducible k-points) to 2.0 min (780 irreducible k-points) on 4 vCPUs, summing to 4.2 min.", "Together these used 17 vCPU-hours."]}}